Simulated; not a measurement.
{"formula": "LiMgRhF6", "space_group": "P4_2nm", "property": "relaxed structure and formation energy", "method": {"name": "r²SCAN", "program": "dft", "known_error": "On oxides and halides in our tests, it missed measured formation enthalpies by 0.07 eV per atom and volumes by 1% on average. Its competing phases and elements may have used any of our builds. Put on one zero, their energies agreed within 0.13 meV per atom in nine of ten, but about one magnetic run in fifty ended in another state."}, "notes": ["A learned potential took the relaxation's first steps, and DFT finished it. No distortion of lower symmetry was looked for, except any that an order of spins or orbitals brings, so the crystal may be unstable against one.", "The hull is built from a list of measured and predicted phases of these elements, in the same method. Most of those were relaxed by a learned potential and then loosely by DFT, which in a few left the potential's cell as it was.", "In our tests the cohesive energies of 22 transition metals missed by 0.4 eV per atom on average, and a compound carries its elements' errors in proportion.", "A label such as F1 counts that element's sites, in the structure's order.", "The formation energy is relative to bcc Li, hcp Mg, fcc Rh and F₂ molecules.", "Our list of phases has no other structure of this formula, so none was compared.", "In our tests on compounds of Rh, Ir, Pd, Pt or Au with oxygen or a halogen, the gap in r²SCAN was typically 30 to 50% narrower than HSE06's, which may itself be too wide."], "values": {"formation_energy_eV_per_atom": -2.809, "energy_above_hull_meV_per_atom": 0, "cohesive_energy_eV_per_atom": 4.37, "band_gap_eV": 2.59, "gap_is_direct": false, "least_direct_gap_eV": 2.62, "density_g_per_cm3": 4.19, "volume_Å3_per_atom": 10.92, "magnetic_order": "none", "dimensions_of_bonding": 3, "is_polar": true, "nearest_neighbours_Å": {"Mg–F": 1.98, "Rh–F": 1.98, "Li–F": 2.0}, "neighbours": {"Li": "6 F (2 at 2.00, 2 at 2.01 and 2 at 2.02 Å) [LiF₆ octahedron, angles 80 to 100°]", "Mg": "6 F (4 at 1.98 and 2 at 2.00 Å) [MgF₆ octahedron, angles 79 to 99°]", "Rh": "6 F (2 at 1.98 and 4 at 1.99 Å) [RhF₆ octahedron, angles 80 to 99°]", "F1": "1 Rh at 1.99 Å, 1 Mg at 2.00 Å and 1 Li at 2.00 Å", "F2": "1 Mg at 1.98 Å, 1 Rh at 1.98 Å and 1 Li at 2.01 Å", "F3": "1 Mg at 1.98 Å, 1 Rh at 1.99 Å and 1 Li at 2.02 Å"}, "shortest_distances_of_other_pairs_Å": {"Li–Mg": 3.03, "Li–Rh": 3.05, "Mg–Rh": 3.07}, "lowest_mixture_of_other_formulas": [{"formula": "LiRhF4", "space_group": "I4_1/a", "share_of_atoms": 0.667, "formation_energy_eV_per_atom": -2.281, "structure_is_by_analogy": true}, {"formula": "MgF2", "space_group": "P4_2/mnm", "share_of_atoms": 0.333, "formation_energy_eV_per_atom": -3.835, "structure_is_from": "the Materials Project"}], "energy_above_that_mixture_meV_per_atom": -10}, "structure": {"cell": {"a": 4.637, "c": 9.144}, "sites": [["Li", "2a", 0, 0, 0], ["Mg", "2a", 0, 0, 0.3309], ["Rh", "2a", 0, 0, 0.6664], ["F", "4c", 0.1943, 0.1943, 0.4995], ["F", "4c", 0.1978, 0.1978, 0.1674], ["F", "4c", 0.1976, 0.1976, 0.8311]], "relaxed_in": "r²SCAN", "before_relaxation": {"source": "a calculated one from the Alexandria database", "space_group": "P4_2nm", "cell": {"a": 4.718, "c": 9.312}, "sites": [["Li", "2a", 0, 0, 0], ["Mg", "2a", 0, 0, 0.3313], ["Rh", "2a", 0, 0, 0.6669], ["F", "4c", 0.1928, 0.1928, 0.4999], ["F", "4c", 0.1982, 0.1982, 0.1685], ["F", "4c", 0.1976, 0.1976, 0.831]]}}, "notes_on_the_results": {"notes": ["Through its 6 F, Li shares edges with 1 Mg and 1 Rh, and corners with 4 Mg and 4 Rh. Through its 6 F, Mg shares edges with 1 Li and 1 Rh, and corners with 4 Li and 4 Rh. Through its 6 F, Rh shares edges with 1 Li and 1 Mg, and corners with 4 Li and 4 Mg.", "The relaxed crystal is itself among the listed phases, one from Alexandria.", "No moments survive from a start with parallel spins.", "The band gap is indirect, from Γ to A. The least direct gap lies at A."]}, "run_times": {"relaxation_and_ground_state": ["The learned potential PET-MAD, first guess at the structure, which DFT may not use (18 atoms): 14 s on 4 vCPUs (Intel Xeon).", "r²SCAN single point, 2 runs (18 atoms): 17 s (192 k-points) and 18 s (75 k-points, spin-polarised) on 4 vCPUs.", "r²SCAN relaxation (18 atoms, 75 k-points, 5 steps): 34 s on 4 vCPUs (Intel Xeon).", "r²SCAN single point with band energies (18 atoms, 75 k-points, bands at 59 k-points): 8 s on 16 vCPUs (AMD EPYC).", "r²SCAN single point with band energies (18 atoms, 75 k-points, bands at 7 k-points): 13 s on 4 vCPUs (Intel Xeon).", "Together these used 8.5 vCPU-minutes."]}}